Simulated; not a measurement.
{"formula": "Ti2TaMo3", "space_group": "Cmmm", "property": "optical response and colour of a metal", "method": {"name": "r²SCAN", "program": "dft", "known_error": "In our tests on 21 metals, its reflectance near 633 nm missed the measured one by 4 percentage points in the median, but by 19 to 28 in copper, TiN and AuAl₂, and in an earlier test by 38 in VN."}, "notes": ["The spectrum is that of independent particles, without local fields or spin–orbit coupling. The free electrons' damping isn't calculated, but taken as 0.1 eV. The transitions between bands are smeared by 0.1 eV, and their lifetimes, which would smooth peaks and dips, are left out.", "A reflectance is a flat surface's at normal incidence, and the colour is that of its mirror reflection in daylight. They and ε are means over polarisations. The film is free-standing and has that mean ε, and the sunlight is AM1.5G. The sphere is far smaller than the wavelength, and a value for a range is a mean over photon energy.", "The lowest plasmon is taken as the first energy at which ε₁ rises through zero with an ε₂ under 2, or under 5 if that zero is sharp. The strongest peak of energy loss can lie far higher. Over 8 eV ε₁ often grazes zero, so the plasmon can be many eV wide, and another zero could have counted. Its energy hasn't been tested against measurement."], "structure": {"cell": {"a": 4.509, "b": 13.409, "c": 3.185}, "sites": [["Ti", "4i", 0, 0.3316, 0], ["Ta", "2a", 0, 0, 0], ["Mo", "2c", 0.5, 0, 0.5], ["Mo", "4j", 0, 0.168, 0.5]], "relaxed_in": "r²SCAN", "starting_structure": "a calculated one from the Alexandria database"}, "values": {"unscreened_plasma_energy_of_free_electrons_eV": 7.08, "least_unscreened_plasma_energy_over_polarisations_eV": 6.63, "polarisation_of_plasmon_and_onset": "along c", "lowest_plasmon_eV": 10.9, "interband_onset_eV": null, "reflectance_percent": {"450 nm": 52, "550 nm": 51, "633 nm": 52, "650 nm": 53}, "permittivity_at_633_nm": {"ε1": -1.9, "ε2": 16}, "interband_ε2": {"0.5 eV": 84, "0.75 eV": 33, "1 eV": 23, "1.25 eV": 26, "1.5 eV": 14, "2 eV": 15, "3 eV": 18, "5 eV": 16}, "plasmonic_quality_−ε1/ε2_at_633_nm": 0.12, "colour_CIELAB": {"L*": 77, "a*": 1, "b*": -1, "C*": 2}, "sunlight_absorbed_by_an_opaque_piece_percent": 32, "daylight_through_a_10_nm_film_percent": 25, "width_of_hyperbolic_range_eV": 0.0, "absorption_of_a_small_sphere_in_water_um2_per_um3": {"400 to 700 nm": 14, "700 to 1350 nm": 4.1}, "mean_interband_ε2_from_800_to_2500_nm": 31}, "ground_state": {"method": "r²SCAN", "program": "dft", "energy_above_hull_meV_per_atom": 85, "magnetic_order": "none"}, "notes_on_the_results": {"notes": ["The free electrons' plasma energy is 7.08 eV (6.6 along a, 6.8 along b and 7.8 along c). The plasmon is given for light polarised along c, where the crystal conducts best. That polarisation's ε₁ first rises through zero at 2.15 eV, but with an ε₂ of 17 that is too damped to count as a plasmon. The lowest zero that is sharp, or has little loss, is the plasmon at 10.90 eV.", "Up to 8 eV, the mean ε₂ of the transitions between bands has a local peak of 25 at 3.8 eV. For light polarised along c, the ε₂ of the transitions between bands is already over 1 at 0.3 eV, the lowest energy that is looked at, so no onset is given. A clear window, in which it stays under 1 just above the plasmon, is looked for only where the plasmon lies under 5 eV.", "At 633 nm, depending on the polarisation, it reflects 52% along a, 51% along b and 53% along c, a contrast of 2 points.", "Between 0.5 and 5 eV, a small sphere of it in water absorbs with its most prominent peak at 3.24 eV, where its cross-section for each volume is 18 μm² per μm³ and ε is 2.3 + 17i for the polarisation that absorbs most. By 5 eV that cross-section has risen further, to 31. The sphere's plasmon needs ε₁ near −3.5 and a small ε₂.", "From 2.05 eV to 2.15 eV, ε₁ is negative for one polarisation and positive for another, and that is the widest of several such stretches. But to count as hyperbolic it has to be larger in size than ε₂ in both, and no such range is 0.05 eV wide. Within that stretch it comes nearest at 2.09 eV, where ε is 0.23 + 17i along a, 0.59 + 17i along b and −0.55 + 17i along c."]}, "run_times": {"this_property": ["r²SCAN single point with independent-particle optics (6 atoms, 640 k-points, 160-point k-mesh for the optics, 102 bands, k·p interpolation between the k-points): 82 s on 4 vCPUs (AMD EPYC)."]}}